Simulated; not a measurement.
{"formula": "Co3(PO4)2", "space_group": "P2_1/c", "property": "orbital make-up of the electronic states", "method": {"name": "r²SCAN+U (U = 2.3 eV on Co), with Löwdin's projections of the states", "program": "our DFT code", "known_error": "In our tests on eleven compounds of Cr to Ni, VASP's U, which acts on other orbitals than our DFT code's, gave the d states 1 to 9 points more of the valence edge, in one made the lowest empty state another band's, and moved the d states' centre up by up to 0.4 eV and the anion's p down by up to 0.6 in the five where those were compared, while another choice of orbitals often changes a share by 10 to 60% of itself."}, "notes": ["Our DFT code projects the states on free atoms' orbitals, made orthogonal by Löwdin's method, and our own script averages over energy, so counts and shares are approximate.", "A shell's centre is the mean energy of the middle 80% of its filled states, over all its element's atoms, and its marks are the means around their 10% and 90% points. Its count includes its share of the bonds, so a formally empty shell has one too.", "What a shell has below the lowest energy that is counted, as in the 2s bands of N, O and F, is left out, so its count can be short.", "Energies are from the valence-band top, and states are counted down to −12 eV. A shell may have gaps between its marks, so its centre is a mean and needn't be a level. Weight in a distant band can pull a mark far out, and the centre too.", "The U lowers the filled states of the shell that it acts on and raises the empty ones, so these figures depend on its size.", "The shares of the highest filled and the lowest empty state are means over any states that are degenerate with them. Those within 0.3 eV can differ, since a flatter band nearby can outweigh that state.", "The rest of the states lies in shells that aren't named, such as most elements' outer s, or in no orbital, as between the atoms. Most metals' empty p shells aren't projected on, so their neighbours' counts and shares take in part of that weight.", "The remaining notes are on the crystal's structure and ground state.", "In our tests on oxides, the gap in r²SCAN with a U missed measured ones by 0.5 eV on average, and was about as often too wide as too narrow.", "r²SCAN+U can choose the wrong magnetic order, or give one to a crystal that really has none."], "caution": "The crystal's structure or ground state is in some doubt; see the notes after the results.", "values": {"filled_shells": {"Co 3d": {"electrons_per_atom": 7.2, "centre_eV": -2.55, "lower_mark_eV": -5.4, "upper_mark_eV": -0.4}, "P 3p": {"electrons_per_atom": 1.0, "centre_eV": -6.08, "lower_mark_eV": -7.1, "upper_mark_eV": -3.0}, "O 2p": {"electrons_per_atom": 5.1, "centre_eV": -3.91, "lower_mark_eV": -7.2, "upper_mark_eV": -1.2}}, "shares_within_0.3_eV_of_the_valence_band_top_percent": {"Co 3d": 63, "O 2p": 36, "the rest": 1}, "shares_within_0.3_eV_of_the_conduction_band_bottom_percent": {"Co 3d": 95, "O 2p": 3, "P 3p": 1, "the rest": 2}, "shares_of_the_highest_filled_state_percent": {"Co 3d": 54, "O 2p": 44, "the rest": 1}, "shares_of_the_lowest_empty_state_percent": {"Co 3d": 92, "O 2p": 2, "P 3p": 1, "the rest": 6}, "other_spins_edge_below_the_valence_band_top_eV": 0.07, "other_spins_edge_above_the_conduction_band_bottom_eV": 0.18, "top_and_bottom_have_opposite_spins": true}, "structure": {"cell": {"a": 5.942, "b": 4.758, "c": 10.297, "beta": 91.35}, "sites": [["Co", "2a", 0, 0, 0], ["Co", "4e", 0.2636, 0.0166, 0.7253], ["P", "4e", 0.2428, 0.5718, 0.9034], ["O", "4e", 0.0302, 0.7237, 0.8403], ["O", "4e", 0.2251, 0.2509, 0.8974], ["O", "4e", 0.25, 0.6854, 0.043], ["O", "4e", 0.4354, 0.6833, 0.8204]], "relaxed_in": "r²SCAN+U (U = 2.3 eV on Co)", "starting_structure": "a calculated one from the Materials Project"}, "ground_state": {"method": "r²SCAN+U", "program": "our DFT code", "energy_above_hull_meV_per_atom": 5, "magnetic_order": "ferrimagnetic", "kind_of_order_is_decided_in_this_method": false}, "notes_on_the_results": {"notes": ["The remaining notes are on the crystal's structure and ground state.", "The crystal lies 5 meV per atom above another structure of this formula, a measured one (COD 1536087) in space group P2_1/c too but with its atoms arranged differently.", "The magnetic order is undecided, since the lowest states are too close to rank with confidence.", "The gap depends on the order: in r²SCAN+U and on the same k-points, another state, with opposed spins and no net moment, has a gap that is 0.09 eV wider.", "The electrons with a U may settle in several states, and this is the lowest that a search found in this cell."]}, "run_times": {"this_property": ["Our DFT code, r²SCAN+U single point with density of states (26 atoms, 90 k-points, 720-point k-mesh for the density of states, spin-polarised): 4.6 min on 16 vCPUs (AMD EPYC)."]}}